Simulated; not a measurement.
{"series": "XPS lines: interstitial H in a stack of nitrided SiO₂ on the polar faces of 4H-SiC, by its depth at interface 1, the Si face, (0001), of 4H-SiC under nitrided SiO₂", "what_changes": "its depth. The atom with the hole differs too, as each member says", "about": "These values are gathered from the members' own records, and the series may have further members that aren't given here. A pair of members is compared in the methods that have both. The methods disagree on it if two put it in opposite orders, each by more than any stated margin, and it's otherwise too close to tell if one is within that margin. Signs are counted likewise. A percentage is null where the mean size is within the margin. Agreement between methods doesn't show that they're right.", "quantities": [{"quantity": "the change that the defect makes in an atom's C 1s binding energy, in eV, with the defect in charge +1", "methods_and_checks": ["XPS binding energies by ΔSCF in VASP 6.6.1, with plane waves to 420 eV and PAW potentials, in the screened hybrid HSE06, the meta-GGA r²SCAN and the GGA PBEsol, each self-consistent. A binding energy is the total energy with one core electron taken from one atom, less the ground state's, with the atoms held. The valence electrons relax about the hole. The hole is spherical and has no spin, and the other core electrons are frozen, so there are no multiplets, spin–orbit splittings, satellites or widths. The structures were relaxed beforehand in our DFT code's HSE06. The runs have the one k-point (¼, ¼, ¼). The electron leaves the cell, and the hole's periodic images are removed by this study's own solution of Komsa and Pasquarello's model, with the layers' calculated optical permittivities. That leaves a lone hole at its nearest interface, with the thick layer on each side going on for ever, and with any layer of under 8.5 Å between them as it is. No layer has free carriers. The defect has the lowest form that a search found near its site, from starts that were built by rule or proposed by learned potentials. It's named as it was built, and its bonds show what it became. Only a few of the added and near atoms have a hole. Most near ones were picked for a bond to an added atom or for the largest change of their potential in our DFT code, so they aren't typical. Each charge has the spin that a search for lower electronic states found in our DFT code, and keeps it with the hole. Of the charges that stayed at the defect, those given are up to three that HSE06 has lowest as the Fermi level crosses the gap of 4H-SiC, with the one at its top, and the neutral one of a bare O vacancy. None under −4 was tried, and those over +4 only for some impurities and added protons. The defect's own images are removed by that model too, with static permittivities, and its cell is lined up with the clean stack at the far atoms. Each binding energy is calculated as a difference from the same line in a gas, and put on an absolute scale by the measured C 1s at 290.91 eV in CH₄ (as given in Huang, J. Chem. Theory Comput., 20, 7990, 2024). A shift uses no measured value. The valence edge of 4H-SiC is its bulk's, at the layer's middle in the clean stack, in each functional's own bands, and a crystal's includes spin–orbit coupling. Its distance from this cell's last filled level is our DFT code's, with r²SCAN's for PBEsol. A measurement from the Fermi level is higher by that level's height over the edge. Against measurements, this study's HSE06 values (r²SCAN's at metals) were off on average by 0.32 eV (28.4%) in 55 shifts of atoms at interfaces or defects (with the right sign in 50 of the 51 of 0.3 eV or more), 0.33 eV (12.1%) in 16 shifts between layers (with the right sign in 16 of the 16 of 0.3 eV or more) and 0.42 eV (42% of a typical shift of 1 eV) in 38 lines counted from another element's or from a metal's Fermi level. Our marks are 25% with nine right signs in ten for each of the first two groups, and 0.5 eV for the third. By those, the first misses. Without GeO₂'s values, whose miss led us to change Ge's PAW file, the first group was 0.29 eV (26.6%) off, and the first misses. 49 more measured values have no calculated one. A measured peak's assignment to a bonding is itself often inferred, and some were measured on another shell, as Ga's and Ge's 3d. As a test of the frozen core, HSE06's shifts between gas molecules were set against all-electron ΔSCF in PySCF: C 1s was, on average over 6 shifts, 0.09 eV (2%) off, mostly too large. Each value is one atom's, in one small model, and atoms of one bonding differ by a few tenths of an eV in a glass. The core is frozen but for the hole."], "members": [{"member": "interstitial H, 4.5 Å into the 4H-SiC from interface 1: C122, bonded to the added H, with bonds to three Si and one H", "HSE06": 1.78, "r²SCAN": 1.78, "PBEsol": 1.63}, {"member": "interstitial H, 4.5 Å into the 4H-SiC from interface 1: C121, bonded to the added H, with bonds to three Si and one H"}, {"member": "interstitial H, 2.0 Å into the 4H-SiC from interface 1: C123, 2.6 Å from the defect's centre, with bonds to four Si", "HSE06": 0.72, "r²SCAN": 0.7}, {"member": "interstitial H, 2.0 Å into the 4H-SiC from interface 1: C153, bonded to the added H, with bonds to three Si and one H", "HSE06": 0.85, "PBEsol": 0.72}, {"member": "interstitial H, 1.1 Å into the amorphous SiO₂ from interface 1: C152, 2.7 Å from the defect's centre, with bonds to four Si"}, {"member": "interstitial H, 1.1 Å into the amorphous SiO₂ from interface 1: C181, bonded to the added H, with bonds to two H and two Si", "PBEsol": 0.4}, {"member": "interstitial H, 1.5 Å into the amorphous SiO₂ from interface 1: C152, 2.8 Å from the defect's centre, with bonds to four Si", "note": "With the defect in charge +1, C181 lies 1.5 Å from its own site in the clean stack; 5 bonds beyond the defect's own atoms have formed or broken, so the changes include a rearrangement of the stack.", "HSE06": 2.43, "r²SCAN": 2.36, "PBEsol": 2.22}, {"member": "interstitial H, 1.5 Å into the amorphous SiO₂ from interface 1: C181, bonded to the added H, with bonds to two H and two Si", "note": "With the defect in charge +1, C181 lies 1.5 Å from its own site in the clean stack; 5 bonds beyond the defect's own atoms have formed or broken, so the changes include a rearrangement of the stack.", "HSE06": 0.5, "r²SCAN": 0.54, "PBEsol": 0.46}]}, {"quantity": "the change that the defect makes in an atom's Si 2p binding energy, in eV, with the defect in charge +1", "methods_and_checks": ["XPS binding energies by ΔSCF in VASP 6.6.1, with plane waves to 420 eV and PAW potentials, in the screened hybrid HSE06, the meta-GGA r²SCAN and the GGA PBEsol, each self-consistent. A binding energy is the total energy with one core electron taken from one atom, less the ground state's, with the atoms held. The valence electrons relax about the hole. The hole is spherical and has no spin, and the other core electrons are frozen, so there are no multiplets, spin–orbit splittings, satellites or widths. The structures were relaxed beforehand in our DFT code's HSE06. The runs have the one k-point (¼, ¼, ¼). The electron leaves the cell, and the hole's periodic images are removed by this study's own solution of Komsa and Pasquarello's model, with the layers' calculated optical permittivities. That leaves a lone hole at its nearest interface, with the thick layer on each side going on for ever, and with any layer of under 8.5 Å between them as it is. No layer has free carriers. The defect has the lowest form that a search found near its site, from starts that were built by rule or proposed by learned potentials. It's named as it was built, and its bonds show what it became. Only a few of the added and near atoms have a hole. Most near ones were picked for a bond to an added atom or for the largest change of their potential in our DFT code, so they aren't typical. Each charge has the spin that a search for lower electronic states found in our DFT code, and keeps it with the hole. Of the charges that stayed at the defect, those given are up to three that HSE06 has lowest as the Fermi level crosses the gap of 4H-SiC, with the one at its top, and the neutral one of a bare O vacancy. None under −4 was tried, and those over +4 only for some impurities and added protons. The defect's own images are removed by that model too, with static permittivities, and its cell is lined up with the clean stack at the far atoms. Each binding energy is calculated as a difference from the same line in a gas, and put on an absolute scale by the measured Si 2p at 107.3 eV in SiH₄ (as given in Ozaki, arXiv:1607.05544, 2016). A shift uses no measured value. The valence edge of 4H-SiC is its bulk's, at the layer's middle in the clean stack, in each functional's own bands, and a crystal's includes spin–orbit coupling. Its distance from this cell's last filled level is our DFT code's, with r²SCAN's for PBEsol. A measurement from the Fermi level is higher by that level's height over the edge. Against measurements, this study's HSE06 values (r²SCAN's at metals) were off on average by 0.32 eV (28.4%) in 55 shifts of atoms at interfaces or defects (with the right sign in 50 of the 51 of 0.3 eV or more), 0.33 eV (12.1%) in 16 shifts between layers (with the right sign in 16 of the 16 of 0.3 eV or more) and 0.42 eV (42% of a typical shift of 1 eV) in 38 lines counted from another element's or from a metal's Fermi level. Our marks are 25% with nine right signs in ten for each of the first two groups, and 0.5 eV for the third. By those, the first misses. Without GeO₂'s values, whose miss led us to change Ge's PAW file, the first group was 0.29 eV (26.6%) off, and the first misses. 49 more measured values have no calculated one. A measured peak's assignment to a bonding is itself often inferred, and some were measured on another shell, as Ga's and Ge's 3d. Of the shifts in the first two groups, Si's 36 were 0.20 eV (10.8%) off. As a test of the frozen core, HSE06's shifts between gas molecules were set against all-electron ΔSCF in PySCF: Si 2p was, on average over 5 shifts, 0.26 eV (12%) too large. Each value is one atom's, in one small model, and atoms of one bonding differ by a few tenths of an eV in a glass. The core is frozen but for the hole."], "members": [{"member": "interstitial H, 4.5 Å into the 4H-SiC from interface 1: Si107, bonded to the added H, with bonds to three C and one H", "HSE06": 1.22, "r²SCAN": 1.16, "PBEsol": 1.08}, {"member": "interstitial H, 4.5 Å into the 4H-SiC from interface 1: Si136, 2.1 Å from the defect's centre, with bonds to four C"}, {"member": "interstitial H, 4.5 Å into the 4H-SiC from interface 1: Si106, bonded to the added H, with bonds to three C and one H"}, {"member": "interstitial H, 4.5 Å into the 4H-SiC from interface 1: Si81, 4.7 Å from the defect's centre, with bonds to four C", "r²SCAN": 0.3}, {"member": "interstitial H, 2.0 Å into the 4H-SiC from interface 1: Si138, bonded to the added H, with bonds to three C and one H", "HSE06": 1.23, "r²SCAN": 1.1}, {"member": "interstitial H, 1.1 Å into the amorphous SiO₂ from interface 1: Si166, 2.5 Å from the defect's centre, with bonds to four C", "PBEsol": 0.6}, {"member": "interstitial H, 1.4 Å into the amorphous SiO₂ from interface 1: Si211, 2.4 Å from the defect's centre, with bonds to three O and one N"}, {"member": "interstitial H, 1.4 Å into the amorphous SiO₂ from interface 1: Si210, 3.5 Å from the defect's centre, with bonds to three O and one N"}]}, {"quantity": "the change that the defect makes in an atom's C 1s binding energy, in eV, with the defect in charge −1", "methods_and_checks": ["XPS binding energies by ΔSCF in VASP 6.6.1, with plane waves to 420 eV and PAW potentials, in the screened hybrid HSE06, the meta-GGA r²SCAN and the GGA PBEsol, each self-consistent. A binding energy is the total energy with one core electron taken from one atom, less the ground state's, with the atoms held. The valence electrons relax about the hole. The hole is spherical and has no spin, and the other core electrons are frozen, so there are no multiplets, spin–orbit splittings, satellites or widths. The structures were relaxed beforehand in our DFT code's HSE06. The runs have the one k-point (¼, ¼, ¼). The electron leaves the cell, and the hole's periodic images are removed by this study's own solution of Komsa and Pasquarello's model, with the layers' calculated optical permittivities. That leaves a lone hole at its nearest interface, with the thick layer on each side going on for ever, and with any layer of under 8.5 Å between them as it is. No layer has free carriers. The defect has the lowest form that a search found near its site, from starts that were built by rule or proposed by learned potentials. It's named as it was built, and its bonds show what it became. Only a few of the added and near atoms have a hole. Most near ones were picked for a bond to an added atom or for the largest change of their potential in our DFT code, so they aren't typical. Each charge has the spin that a search for lower electronic states found in our DFT code, and keeps it with the hole. Of the charges that stayed at the defect, those given are up to three that HSE06 has lowest as the Fermi level crosses the gap of 4H-SiC, with the one at its top, and the neutral one of a bare O vacancy. None under −4 was tried, and those over +4 only for some impurities and added protons. The defect's own images are removed by that model too, with static permittivities, and its cell is lined up with the clean stack at the far atoms. Each binding energy is calculated as a difference from the same line in a gas, and put on an absolute scale by the measured C 1s at 290.91 eV in CH₄ (as given in Huang, J. Chem. Theory Comput., 20, 7990, 2024). A shift uses no measured value. The valence edge of 4H-SiC is its bulk's, at the layer's middle in the clean stack, in each functional's own bands, and a crystal's includes spin–orbit coupling. Its distance from this cell's last filled level is our DFT code's, with r²SCAN's for PBEsol. A measurement from the Fermi level is higher by that level's height over the edge. Against measurements, this study's HSE06 values (r²SCAN's at metals) were off on average by 0.32 eV (28.4%) in 55 shifts of atoms at interfaces or defects (with the right sign in 50 of the 51 of 0.3 eV or more), 0.33 eV (12.1%) in 16 shifts between layers (with the right sign in 16 of the 16 of 0.3 eV or more) and 0.42 eV (42% of a typical shift of 1 eV) in 38 lines counted from another element's or from a metal's Fermi level. Our marks are 25% with nine right signs in ten for each of the first two groups, and 0.5 eV for the third. By those, the first misses. Without GeO₂'s values, whose miss led us to change Ge's PAW file, the first group was 0.29 eV (26.6%) off, and the first misses. 49 more measured values have no calculated one. A measured peak's assignment to a bonding is itself often inferred, and some were measured on another shell, as Ga's and Ge's 3d. As a test of the frozen core, HSE06's shifts between gas molecules were set against all-electron ΔSCF in PySCF: C 1s was, on average over 6 shifts, 0.09 eV (2%) off, mostly too large. Each value is one atom's, in one small model, and atoms of one bonding differ by a few tenths of an eV in a glass. The core is frozen but for the hole."], "members": [{"member": "interstitial H, 2.5 Å into the 4H-SiC from interface 1: C123, 2.2 Å from the defect's centre, with bonds to four Si", "HSE06": -0.75, "r²SCAN": -0.74, "PBEsol": -0.68}, {"member": "interstitial H, 2.5 Å into the 4H-SiC from interface 1: C153, 2.3 Å from the defect's centre, with bonds to four Si", "HSE06": -0.66}, {"member": "interstitial H, 2.5 Å into the 4H-SiC from interface 1: C122, 3.7 Å from the defect's centre, with bonds to four Si", "HSE06": -0.61, "r²SCAN": -0.6}, {"member": "interstitial H, 0.7 Å into the amorphous SiO₂ from interface 1: C152, 2.8 Å from the defect's centre, with bonds to four Si", "HSE06": 0.33, "r²SCAN": 0.32, "PBEsol": 0.32}, {"member": "interstitial H, 0.7 Å into the amorphous SiO₂ from interface 1: C181, 2.9 Å from the defect's centre, with bonds to three Si and one H", "HSE06": -1.21, "r²SCAN": -1.19, "PBEsol": -1.09}, {"member": "interstitial H, 1.5 Å into the amorphous SiO₂ from interface 1: C152, 2.8 Å from the defect's centre, with bonds to four Si", "note": "With the defect in charge −1, C181 lies 1.5 Å from its own site in the clean stack; 5 bonds beyond the defect's own atoms have formed or broken, so the changes include a rearrangement of the stack.", "HSE06": 0.5}, {"member": "interstitial H, 1.5 Å into the amorphous SiO₂ from interface 1: C181, bonded to the added H, with bonds to two H and two Si", "note": "With the defect in charge −1, C181 lies 1.5 Å from its own site in the clean stack; 5 bonds beyond the defect's own atoms have formed or broken, so the changes include a rearrangement of the stack.", "HSE06": -0.7}, {"member": "interstitial H, 7.1 Å into the 4H-SiC from interface 2: C121, 4.9 Å from the defect's centre, with bonds to four Si", "r²SCAN": -0.3}]}, {"quantity": "the change that the defect makes in an atom's Si 2p binding energy, in eV, with the defect in charge −1", "methods_and_checks": ["XPS binding energies by ΔSCF in VASP 6.6.1, with plane waves to 420 eV and PAW potentials, in the screened hybrid HSE06, the meta-GGA r²SCAN and the GGA PBEsol, each self-consistent. A binding energy is the total energy with one core electron taken from one atom, less the ground state's, with the atoms held. The valence electrons relax about the hole. The hole is spherical and has no spin, and the other core electrons are frozen, so there are no multiplets, spin–orbit splittings, satellites or widths. The structures were relaxed beforehand in our DFT code's HSE06. The runs have the one k-point (¼, ¼, ¼). The electron leaves the cell, and the hole's periodic images are removed by this study's own solution of Komsa and Pasquarello's model, with the layers' calculated optical permittivities. That leaves a lone hole at its nearest interface, with the thick layer on each side going on for ever, and with any layer of under 8.5 Å between them as it is. No layer has free carriers. The defect has the lowest form that a search found near its site, from starts that were built by rule or proposed by learned potentials. It's named as it was built, and its bonds show what it became. Only a few of the added and near atoms have a hole. Most near ones were picked for a bond to an added atom or for the largest change of their potential in our DFT code, so they aren't typical. Each charge has the spin that a search for lower electronic states found in our DFT code, and keeps it with the hole. Of the charges that stayed at the defect, those given are up to three that HSE06 has lowest as the Fermi level crosses the gap of 4H-SiC, with the one at its top, and the neutral one of a bare O vacancy. None under −4 was tried, and those over +4 only for some impurities and added protons. The defect's own images are removed by that model too, with static permittivities, and its cell is lined up with the clean stack at the far atoms. Each binding energy is calculated as a difference from the same line in a gas, and put on an absolute scale by the measured Si 2p at 107.3 eV in SiH₄ (as given in Ozaki, arXiv:1607.05544, 2016). A shift uses no measured value. The valence edge of 4H-SiC is its bulk's, at the layer's middle in the clean stack, in each functional's own bands, and a crystal's includes spin–orbit coupling. Its distance from this cell's last filled level is our DFT code's, with r²SCAN's for PBEsol. A measurement from the Fermi level is higher by that level's height over the edge. Against measurements, this study's HSE06 values (r²SCAN's at metals) were off on average by 0.32 eV (28.4%) in 55 shifts of atoms at interfaces or defects (with the right sign in 50 of the 51 of 0.3 eV or more), 0.33 eV (12.1%) in 16 shifts between layers (with the right sign in 16 of the 16 of 0.3 eV or more) and 0.42 eV (42% of a typical shift of 1 eV) in 38 lines counted from another element's or from a metal's Fermi level. Our marks are 25% with nine right signs in ten for each of the first two groups, and 0.5 eV for the third. By those, the first misses. Without GeO₂'s values, whose miss led us to change Ge's PAW file, the first group was 0.29 eV (26.6%) off, and the first misses. 49 more measured values have no calculated one. A measured peak's assignment to a bonding is itself often inferred, and some were measured on another shell, as Ga's and Ge's 3d. Of the shifts in the first two groups, Si's 36 were 0.20 eV (10.8%) off. As a test of the frozen core, HSE06's shifts between gas molecules were set against all-electron ΔSCF in PySCF: Si 2p was, on average over 5 shifts, 0.26 eV (12%) too large. Each value is one atom's, in one small model, and atoms of one bonding differ by a few tenths of an eV in a glass. The core is frozen but for the hole."], "members": [{"member": "interstitial H, 2.5 Å into the 4H-SiC from interface 1: Si138, bonded to the added H, with bonds to four C and one H", "PBEsol": -0.55}, {"member": "interstitial H, 2.5 Å into the 4H-SiC from interface 1: Si107, 4.8 Å from the defect's centre, with bonds to four C"}, {"member": "interstitial H, 2.5 Å into the 4H-SiC from interface 1: Si136, bonded to the added H, with bonds to four C and one H", "HSE06": -0.61, "r²SCAN": -0.6, "PBEsol": -0.57}, {"member": "interstitial H, 0.7 Å into the amorphous SiO₂ from interface 1: Si166, bonded to the added H, with bonds to three C and one H", "r²SCAN": -0.62, "PBEsol": -0.61}, {"member": "interstitial H, 2.1 Å into the amorphous SiO₂ from interface 1: Si211, bonded to the added H, with bonds to three O, one H and one N"}, {"member": "interstitial H, 3.1 Å into the amorphous SiO₂ from interface 1: Si210, bonded to the added H, with bonds to three O, one H and one N"}, {"member": "interstitial H, 7.1 Å into the 4H-SiC from interface 2: Si106, 3.6 Å from the defect's centre, with bonds to four C", "HSE06": -0.4, "r²SCAN": -0.39}, {"member": "interstitial H, 7.1 Å into the 4H-SiC from interface 2: Si81, bonded to the added H, with bonds to four C and one H", "HSE06": -0.55, "r²SCAN": -0.54}]}, {"quantity": "the change that the defect makes in an atom's C 1s binding energy, in eV, with the defect in charge 0", "methods_and_checks": ["XPS binding energies by ΔSCF in VASP 6.6.1, with plane waves to 420 eV and PAW potentials, in the screened hybrid HSE06, the meta-GGA r²SCAN and the GGA PBEsol, each self-consistent. A binding energy is the total energy with one core electron taken from one atom, less the ground state's, with the atoms held. The valence electrons relax about the hole. The hole is spherical and has no spin, and the other core electrons are frozen, so there are no multiplets, spin–orbit splittings, satellites or widths. The structures were relaxed beforehand in our DFT code's HSE06. The runs have the one k-point (¼, ¼, ¼). The electron leaves the cell, and the hole's periodic images are removed by this study's own solution of Komsa and Pasquarello's model, with the layers' calculated optical permittivities. That leaves a lone hole at its nearest interface, with the thick layer on each side going on for ever, and with any layer of under 8.5 Å between them as it is. No layer has free carriers. The defect has the lowest form that a search found near its site, from starts that were built by rule or proposed by learned potentials. It's named as it was built, and its bonds show what it became. Only a few of the added and near atoms have a hole. Most near ones were picked for a bond to an added atom or for the largest change of their potential in our DFT code, so they aren't typical. Each charge has the spin that a search for lower electronic states found in our DFT code, and keeps it with the hole. Of the charges that stayed at the defect, those given are up to three that HSE06 has lowest as the Fermi level crosses the gap of 4H-SiC, with the one at its top, and the neutral one of a bare O vacancy. None under −4 was tried, and those over +4 only for some impurities and added protons. The defect's own images are removed by that model too, with static permittivities, and its cell is lined up with the clean stack at the far atoms. Each binding energy is calculated as a difference from the same line in a gas, and put on an absolute scale by the measured C 1s at 290.91 eV in CH₄ (as given in Huang, J. Chem. Theory Comput., 20, 7990, 2024). A shift uses no measured value. The valence edge of 4H-SiC is its bulk's, at the layer's middle in the clean stack, in each functional's own bands, and a crystal's includes spin–orbit coupling. Its distance from this cell's last filled level is our DFT code's, with r²SCAN's for PBEsol. A measurement from the Fermi level is higher by that level's height over the edge. Against measurements, this study's HSE06 values (r²SCAN's at metals) were off on average by 0.32 eV (28.4%) in 55 shifts of atoms at interfaces or defects (with the right sign in 50 of the 51 of 0.3 eV or more), 0.33 eV (12.1%) in 16 shifts between layers (with the right sign in 16 of the 16 of 0.3 eV or more) and 0.42 eV (42% of a typical shift of 1 eV) in 38 lines counted from another element's or from a metal's Fermi level. Our marks are 25% with nine right signs in ten for each of the first two groups, and 0.5 eV for the third. By those, the first misses. Without GeO₂'s values, whose miss led us to change Ge's PAW file, the first group was 0.29 eV (26.6%) off, and the first misses. 49 more measured values have no calculated one. A measured peak's assignment to a bonding is itself often inferred, and some were measured on another shell, as Ga's and Ge's 3d. As a test of the frozen core, HSE06's shifts between gas molecules were set against all-electron ΔSCF in PySCF: C 1s was, on average over 6 shifts, 0.09 eV (2%) off, mostly too large. Each value is one atom's, in one small model, and atoms of one bonding differ by a few tenths of an eV in a glass. The core is frozen but for the hole."], "members": [{"member": "interstitial H, 1.1 Å into the amorphous SiO₂ from interface 1: C152, 2.7 Å from the defect's centre, with bonds to four Si"}, {"member": "interstitial H, 1.1 Å into the amorphous SiO₂ from interface 1: C181, bonded to the added H, with bonds to two H and two Si"}, {"member": "interstitial H, 1.5 Å into the amorphous SiO₂ from interface 1: C152, 2.8 Å from the defect's centre, with bonds to four Si", "note": "With the defect in charge 0, C181 lies 1.5 Å from its own site in the clean stack; 5 bonds beyond the defect's own atoms have formed or broken, so the changes include a rearrangement of the stack.", "r²SCAN": 1.44, "PBEsol": 1.38}, {"member": "interstitial H, 1.5 Å into the amorphous SiO₂ from interface 1: C181, bonded to the added H, with bonds to two H and two Si", "note": "With the defect in charge 0, C181 lies 1.5 Å from its own site in the clean stack; 5 bonds beyond the defect's own atoms have formed or broken, so the changes include a rearrangement of the stack.", "HSE06": -0.01, "r²SCAN": 0.04, "PBEsol": -0.02}]}, {"quantity": "the change that the defect makes in an atom's O 1s binding energy, in eV, with the defect in charge +1", "methods_and_checks": ["XPS binding energies by ΔSCF in VASP 6.6.1, with plane waves to 420 eV and PAW potentials, in the screened hybrid HSE06, the meta-GGA r²SCAN and the GGA PBEsol, each self-consistent. A binding energy is the total energy with one core electron taken from one atom, less the ground state's, with the atoms held. The valence electrons relax about the hole. The hole is spherical and has no spin, and the other core electrons are frozen, so there are no multiplets, spin–orbit splittings, satellites or widths. The structures were relaxed beforehand in our DFT code's HSE06. The runs have the one k-point (¼, ¼, ¼). The electron leaves the cell, and the hole's periodic images are removed by this study's own solution of Komsa and Pasquarello's model, with the layers' calculated optical permittivities. That leaves a lone hole at its nearest interface, with the thick layer on each side going on for ever, and with any layer of under 8.5 Å between them as it is. No layer has free carriers. The defect has the lowest form that a search found near its site, from starts that were built by rule or proposed by learned potentials. It's named as it was built, and its bonds show what it became. Only a few of the added and near atoms have a hole. Most near ones were picked for a bond to an added atom or for the largest change of their potential in our DFT code, so they aren't typical. Each charge has the spin that a search for lower electronic states found in our DFT code, and keeps it with the hole. Of the charges that stayed at the defect, those given are up to three that HSE06 has lowest as the Fermi level crosses the gap of 4H-SiC, with the one at its top, and the neutral one of a bare O vacancy. None under −4 was tried, and those over +4 only for some impurities and added protons. The defect's own images are removed by that model too, with static permittivities, and its cell is lined up with the clean stack at the far atoms. Each binding energy is calculated as a difference from the same line in a gas, and put on an absolute scale by the measured O 1s at 539.9 eV in H₂O (as given in Huang, J. Chem. Theory Comput., 20, 7990, 2024). A shift uses no measured value. The valence edge of 4H-SiC is its bulk's, at the layer's middle in the clean stack, in each functional's own bands, and a crystal's includes spin–orbit coupling. Its distance from this cell's last filled level is our DFT code's, with r²SCAN's for PBEsol. A measurement from the Fermi level is higher by that level's height over the edge. Against measurements, this study's HSE06 values (r²SCAN's at metals) were off on average by 0.32 eV (28.4%) in 55 shifts of atoms at interfaces or defects (with the right sign in 50 of the 51 of 0.3 eV or more), 0.33 eV (12.1%) in 16 shifts between layers (with the right sign in 16 of the 16 of 0.3 eV or more) and 0.42 eV (42% of a typical shift of 1 eV) in 38 lines counted from another element's or from a metal's Fermi level. Our marks are 25% with nine right signs in ten for each of the first two groups, and 0.5 eV for the third. By those, the first misses. Without GeO₂'s values, whose miss led us to change Ge's PAW file, the first group was 0.29 eV (26.6%) off, and the first misses. 49 more measured values have no calculated one. A measured peak's assignment to a bonding is itself often inferred, and some were measured on another shell, as Ga's and Ge's 3d. Of the shifts in the first two groups, O's 12 were 0.50 eV (32.1%) off. As a test of the frozen core, HSE06's shifts between gas molecules were set against all-electron ΔSCF in PySCF: O 1s was, on average over 15 shifts, 0.02 eV (1%) off. Each value is one atom's, in one small model, and atoms of one bonding differ by a few tenths of an eV in a glass. The core is frozen but for the hole."], "members": [{"member": "interstitial H, 1.4 Å into the amorphous SiO₂ from interface 1: O234, 3.1 Å from the defect's centre, with bonds to two Si", "r²SCAN": 0.9}, {"member": "interstitial H, 1.4 Å into the amorphous SiO₂ from interface 1: O226, 4.2 Å from the defect's centre, with bonds to two Si", "r²SCAN": 0.4}, {"member": "interstitial H, 1.4 Å into the amorphous SiO₂ from interface 1: O268, bonded to the added H, with bonds to two Si and one H"}]}, {"quantity": "the change that the defect makes in an atom's O 1s binding energy, in eV, with the defect in charge −1", "methods_and_checks": ["XPS binding energies by ΔSCF in VASP 6.6.1, with plane waves to 420 eV and PAW potentials, in the screened hybrid HSE06, the meta-GGA r²SCAN and the GGA PBEsol, each self-consistent. A binding energy is the total energy with one core electron taken from one atom, less the ground state's, with the atoms held. The valence electrons relax about the hole. The hole is spherical and has no spin, and the other core electrons are frozen, so there are no multiplets, spin–orbit splittings, satellites or widths. The structures were relaxed beforehand in our DFT code's HSE06. The runs have the one k-point (¼, ¼, ¼). The electron leaves the cell, and the hole's periodic images are removed by this study's own solution of Komsa and Pasquarello's model, with the layers' calculated optical permittivities. That leaves a lone hole at its nearest interface, with the thick layer on each side going on for ever, and with any layer of under 8.5 Å between them as it is. No layer has free carriers. The defect has the lowest form that a search found near its site, from starts that were built by rule or proposed by learned potentials. It's named as it was built, and its bonds show what it became. Only a few of the added and near atoms have a hole. Most near ones were picked for a bond to an added atom or for the largest change of their potential in our DFT code, so they aren't typical. Each charge has the spin that a search for lower electronic states found in our DFT code, and keeps it with the hole. Of the charges that stayed at the defect, those given are up to three that HSE06 has lowest as the Fermi level crosses the gap of 4H-SiC, with the one at its top, and the neutral one of a bare O vacancy. None under −4 was tried, and those over +4 only for some impurities and added protons. The defect's own images are removed by that model too, with static permittivities, and its cell is lined up with the clean stack at the far atoms. Each binding energy is calculated as a difference from the same line in a gas, and put on an absolute scale by the measured O 1s at 539.9 eV in H₂O (as given in Huang, J. Chem. Theory Comput., 20, 7990, 2024). A shift uses no measured value. The valence edge of 4H-SiC is its bulk's, at the layer's middle in the clean stack, in each functional's own bands, and a crystal's includes spin–orbit coupling. Its distance from this cell's last filled level is our DFT code's, with r²SCAN's for PBEsol. A measurement from the Fermi level is higher by that level's height over the edge. Against measurements, this study's HSE06 values (r²SCAN's at metals) were off on average by 0.32 eV (28.4%) in 55 shifts of atoms at interfaces or defects (with the right sign in 50 of the 51 of 0.3 eV or more), 0.33 eV (12.1%) in 16 shifts between layers (with the right sign in 16 of the 16 of 0.3 eV or more) and 0.42 eV (42% of a typical shift of 1 eV) in 38 lines counted from another element's or from a metal's Fermi level. Our marks are 25% with nine right signs in ten for each of the first two groups, and 0.5 eV for the third. By those, the first misses. Without GeO₂'s values, whose miss led us to change Ge's PAW file, the first group was 0.29 eV (26.6%) off, and the first misses. 49 more measured values have no calculated one. A measured peak's assignment to a bonding is itself often inferred, and some were measured on another shell, as Ga's and Ge's 3d. Of the shifts in the first two groups, O's 12 were 0.50 eV (32.1%) off. As a test of the frozen core, HSE06's shifts between gas molecules were set against all-electron ΔSCF in PySCF: O 1s was, on average over 15 shifts, 0.02 eV (1%) off. Each value is one atom's, in one small model, and atoms of one bonding differ by a few tenths of an eV in a glass. The core is frozen but for the hole."], "members": [{"member": "interstitial H, 2.1 Å into the amorphous SiO₂ from interface 1: O234, 2.2 Å from the defect's centre, with bonds to two Si", "HSE06": -2.0}, {"member": "interstitial H, 3.1 Å into the amorphous SiO₂ from interface 1: O226, 2.3 Å from the defect's centre, with bonds to two Si"}, {"member": "interstitial H, 3.1 Å into the amorphous SiO₂ from interface 1: O268, 3.6 Å from the defect's centre, with bonds to two Si"}]}]}